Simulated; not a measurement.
{"formula": "CdB5O7F3", "space_group": "Cmc2_1", "property": "electric field gradients and quadrupole couplings", "method": {"name": "r²SCAN", "program": "dft", "known_error": "In our tests on 74 crystals, 83 quadrupole couplings of various elements lay typically 10% from the measured ones, and within 25% four times in five, though small ones can be far off."}, "notes": ["The gradients are for atoms at rest. Vzz is the tensor's principal value of largest size. A coupling is the size of eQVzz/h, for the isotope's tabulated quadrupole moment Q (Stone, IAEA, INDC(NDS)-0833, 2021). A site's number counts its element's sites in the structure's order.", "The remaining notes are on the crystal's structure and ground state.", "The gap in r²SCAN is typically 20 to 30% too narrow, by our tests."], "caution": "Some of these results are doubtful; see the notes after them.", "values": {"sites": {"Cd": {"Vzz_1e21_V_per_m2": -2.84, "asymmetry": 0.79}, "B1": {"Vzz_1e21_V_per_m2": -0.81, "asymmetry": 0.67, "Vzz_axis": "along a", "isotope": "11B", "quadrupole_coupling_size_MHz": 0.792, "highest_NQR_line_MHz": 0.425}, "B2": {"Vzz_1e21_V_per_m2": -0.59, "asymmetry": 0.95, "Vzz_axis": "at 85° to its shortest bond (to F)", "isotope": "11B", "quadrupole_coupling_size_MHz": 0.578, "highest_NQR_line_MHz": 0.329}, "B3": {"Vzz_1e21_V_per_m2": 2.54, "asymmetry": 0.09, "Vzz_axis": "at 88° to its shortest bond (to O)", "isotope": "11B", "quadrupole_coupling_size_MHz": 2.49, "highest_NQR_line_MHz": 1.25}, "O1": {"Vzz_1e21_V_per_m2": -12.9, "asymmetry": 0.03, "isotope": "17O", "quadrupole_coupling_size_MHz": 7.98, "highest_NQR_line_MHz": 2.39}, "O2": {"Vzz_1e21_V_per_m2": 8.19, "asymmetry": 0.65, "isotope": "17O", "quadrupole_coupling_size_MHz": 5.07, "highest_NQR_line_MHz": 1.42}, "O3": {"Vzz_1e21_V_per_m2": 8.24, "asymmetry": 0.68, "isotope": "17O", "quadrupole_coupling_size_MHz": 5.1, "highest_NQR_line_MHz": 1.42}, "O4": {"Vzz_1e21_V_per_m2": 8.67, "asymmetry": 0.24, "isotope": "17O", "quadrupole_coupling_size_MHz": 5.37, "highest_NQR_line_MHz": 1.59}, "F1": {"Vzz_1e21_V_per_m2": 15.9, "asymmetry": 0.17}, "F2": {"Vzz_1e21_V_per_m2": 15.3, "asymmetry": 0.19}}}, "structure": {"cell": {"a": 9.914, "b": 8.341, "c": 7.779}, "sites": [["Cd", "4a", 0, 0.2339, 0], ["B", "4a", 0, 0.1746, 0.3861], ["B", "8b", 0.1326, 0.369, 0.5853], ["B", "8b", 0.2354, 0.2342, 0.3323], ["O", "4a", 0, 0.3194, 0.504], ["O", "8b", 0.1157, 0.1726, 0.2766], ["O", "8b", 0.1437, 0.2962, 0.7543], ["O", "8b", 0.2431, 0.3258, 0.476], ["F", "4a", 0, 0.0378, 0.4976], ["F", "8b", 0.1299, 0.4614, 0.1021]], "relaxed_in": "r²SCAN", "starting_structure": "a guess, made by putting other elements into another crystal's structure, and relaxing or resizing it with learned potentials"}, "ground_state": {"method": "r²SCAN", "program": "dft", "energy_above_hull_meV_per_atom": 0, "magnetic_order": "none"}, "notes_on_the_results": {"notes": ["By Löwdin's projections, B1's p orbital along the axis of Vzz holds 0.58 electrons, and the two across it 0.55 each on average; B2's p orbital along the axis of Vzz holds 0.58 electrons, and the two across it 0.54 each on average; B3's p orbital along the axis of Vzz holds 0.51 electrons, and the two across it 0.62 each on average. These counts move charge from anions to cations, so they compare only between sites with like neighbours, and to about 0.03 electron. In our tests an imbalance of under 0.2 electron followed the gradient poorly.", "Where the asymmetry is near 1, Vzz's sign and axis say little."]}, "run_times": {"this_property": ["r²SCAN single point with electric field gradients (32 atoms, 128 k-points): 8 s on 16 vCPUs (AMD EPYC).", "r²SCAN single point (32 atoms, 128 k-points): 9 s on 16 vCPUs (AMD EPYC).", "Together these used 4.5 vCPU-minutes."]}}